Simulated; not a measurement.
{"formula": "PbTe", "space_group": "Fm-3m", "property": "point defect", "of": {"defect": "Te vacancy"}, "method": {"name": "HSE06 supercell at one k-point, with the atoms held where r²SCAN+rVV10 left them after a search in PBEsol, and corrected for its size", "program": "VASP 6.6.1, with our DFT code for the band gap and the permittivities, our DFT code for the step to the valence-band top, and pydefect 0.10.1 for the correction", "known_error": "Seven anion vacancies' levels were 0.5 eV from measured ones on average. Any check of this hybrid's levels against measurement, here or in the notes, used r²SCAN's step from the supercell's highest filled level to the valence-band top. None was repeated with the hybrid's own step, which is used here. That step is calculated in our DFT code, and is taken to be the same in VASP."}, "notes": ["Charges from +2 to 0 were calculated, in a supercell of 54 atoms whose images lie 13.8 Å apart. There, at one mean-value k-point, away from Γ, VASP relaxed seven defect structures with PBEsol, and then, with r²SCAN+rVV10, the best at each charge that the defect held. A relaxation stops, often at its first step in the second functional, once it is predicted to gain under 4 meV more in the first or 8 meV in the second, and that gain is counted. One that runs out of steps may have up to 50 meV left. The size correction (after Kumagai and Oba) uses a static permittivity of over 200.", "The remaining notes are on the crystal's structure and ground state.", "The ground state's two gaps alone don't show whether spin–orbit coupling has inverted the bands.", "Without spin–orbit coupling, the gap in r²SCAN+rVV10 of a compound of Pb, Bi or Po can be far wider than the real one, as it is in PbTe and Bi₂Te₃.", "With spin–orbit coupling a gap in r²SCAN+rVV10 is usually too narrow, unless the bands are inverted, so it needn't be nearer the real one than the gap without."], "caution": "Some of these results are doubtful; see the notes after them.", "structure": {"cell": {"a": 6.49}, "sites": [["Pb", "4a", 0, 0, 0], ["Te", "4b", 0.5, 0.5, 0.5]], "relaxed_in": "r²SCAN+rVV10", "starting_structure": "a calculated one from the Materials Project"}, "values": {"host_band_gap_eV": 1.15, "stable_charges": [2, 0], "further_charges_may_be_stable": true, "transition_levels": [{"charges": "+2/0", "above_valence_band_eV": 0.77, "below_conduction_band_eV": 0.38}]}, "ground_state": {"method": "r²SCAN+rVV10", "program": "our DFT code", "energy_above_hull_meV_per_atom": 0, "magnetic_order": "none"}, "notes_on_the_results": {"notes": ["VASP then ran HSE06 on three of the defect's structures and on the perfect cell, with the atoms held. Those are the states that were stable in r²SCAN or might become so, and the hybrid hasn't tested any other charge. The valence-band top is the perfect cell's highest level, moved by HSE06's own step from its k-point to the true top, and the gap of 1.1 eV is HSE06's by our DFT code. These values leave out spin–orbit coupling, which narrows the ground state's gap by 0.93 eV. The step from the perfect cell's highest filled level to the valence-band top is 0.33 eV, by two HSE06 runs in our DFT code on r²SCAN+rVV10's structures: the perfect supercell at its one k-point, and the crystal's own cell on a k-mesh. Having only one k-point shifts that level, usually downwards through the exact exchange, and counting the step from it cancels that error.", "As the Fermi level rises through the gap, the defect's charge goes from +2 to 0. (+2/0) lies 0.77 eV above the valence-band top and 0.38 eV below the conduction-band bottom. It takes more than one electron at once, but there the charge +1 lies 0.07 eV higher, so near that a negative U isn't shown. No negative state was found to be stable in the gap.", "Counting from the valence-band top, the study from r²SCAN+rVV10's energies, in the same gap, has (+2/0) at 0.68 eV.", "At a charge of +2, its 6 nearest Pb (at first 3.25 Å away) move about 0.2 Å outwards. At a charge of 0, its 6 nearest Pb (at first 3.25 Å away) move by up to 0.1 Å outwards and 0.7 Å inwards.", "No run was made at a negative charge, since the search stops where PBEsol shows no level of the defect's own for more electrons, so such a state isn't ruled out.", "The study in r²SCAN has these doubts, which the hybrid hasn't tested. With the Fermi level at the conduction-band bottom, Pb on Te's site and a distant vacancy of Pb together cost 1.3 eV less, so there this vacancy may turn into such a pair.", "The remaining notes are on the crystal's structure and ground state.", "The crystal's relaxation began in space group Pnma with 8 atoms in the primitive cell, and ended within 0.03 Å of the higher symmetry of space group Fm-3m."]}, "run_times": {"this_property": ["Our DFT code, r²SCAN single point, 2 runs (2 atoms): 5 s (5×5×5 k-mesh) and 5 s (8×8×8 k-mesh) on 4 vCPUs (AMD EPYC).", "Our DFT code, r²SCAN single point with band energies, 3 runs (2 atoms): from 5 s (7×7×7 k-mesh, bands at 4 k-points) to 6 s (5×5×5 k-mesh, bands at 13 k-points) on 4 vCPUs (AMD EPYC), summing to 17 s.", "Our DFT code, HSE06 single point with band energies (2 atoms, 6×6×6 k-mesh, bands at 1 k-point): 8 s on 16 vCPUs (AMD EPYC).", "Our DFT code, r²SCAN DFPT Γ-point phonons, permittivity and Born charges with their ground state (2 atoms, 7×7×7 k-mesh, 11×11×11 k-mesh for the density and further k-points of its own for the field's response): 56 s on 4 vCPUs (AMD EPYC).", "Our DFT code, r²SCAN DFPT Γ-point phonons with their ground state (2 atoms, 11×11×11 k-mesh): 16 s on 4 vCPUs (AMD EPYC).", "pydefect, finite-size charge corrections, 8 runs: 2 s each on 4 vCPUs, summing to 16 s.", "Our DFT code, HSE06 single point of the perfect supercell for the step to the valence-band top (54 atoms, 1 k-point): 47 s on 16 vCPUs (Intel Xeon).", "Our DFT code, HSE06 single point with band edges for the step to the valence-band top (2 atoms, 392 k-points): 14 s on 16 vCPUs (Intel Xeon).", "Its runs, timed or not, include those on the perfect crystal, and the semilocal search for the defect's structures."]}}